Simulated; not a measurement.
{"formula": "CsLiHg2Cl6", "space_group": "R-3", "property": "orbital make-up of the electronic states", "method": {"name": "r²SCAN+rVV10, with Löwdin's projections of the states", "program": "our DFT code", "known_error": "In our tests on 61 crystals, our DFT code and VASP agreed within 0.05 eV on a centre and 1 point on a share nine times in ten, but another choice of orbitals often changes a share by 10 to 60% of itself, and typically moves a centre by 0.1 eV, or by 0.3 for an early metal's d and 0.7 for a metal's p."}, "notes": ["Our DFT code projects the states on free atoms' orbitals, made orthogonal by Löwdin's method, and our own script averages over energy, so counts and shares are approximate.", "A shell's centre is the mean energy of the middle 80% of its filled states, over all its element's atoms, and its marks are the means around their 10% and 90% points. Its count includes its share of the bonds, so a formally empty shell has one too.", "Energies are from the valence-band top, and states are counted down to −17 eV. A shell may have gaps between its marks, so its centre is a mean and needn't be a level. Weight in a distant band can pull a mark far out, and the centre too.", "The shares of the highest filled and the lowest empty state are means over any states that are degenerate with them. Those within 0.3 eV can differ, since a flatter band nearby can outweigh that state.", "The empty d shell of Cs isn't projected on, so the other atoms' shares take in part of that weight.", "These states are calculated without spin–orbit coupling, which would split Cs 5p and Hg 5d.", "The remaining notes are on the crystal's structure and ground state.", "The gap of a halide in r²SCAN+rVV10 is typically 25 to 35% too narrow, by our tests."], "caution": "Some of these results are doubtful; see the notes after them.", "structure": {"cell": {"a": 6.604, "c": 24.729}, "sites": [["Cs", "3a", 0, 0, 0], ["Li", "3b", 0, 0, 0.5], ["Hg", "6c", 0, 0, 0.1703], ["Cl", "18f", 0.004, 0.3233, 0.5595]], "relaxed_in": "r²SCAN+rVV10", "starting_structure": "a calculated one from the Alexandria database"}, "values": {"filled_shells": {"Cs 5p": {"electrons_per_atom": 6.0, "centre_eV": -6.43, "lower_mark_eV": -6.5, "upper_mark_eV": -6.2}, "Hg 5d": {"electrons_per_atom": 10.0, "centre_eV": -5.02, "lower_mark_eV": -5.4, "upper_mark_eV": -3.1}, "Cl 3p": {"electrons_per_atom": 5.6, "centre_eV": -1.5, "lower_mark_eV": -3.8, "upper_mark_eV": -0.2}}, "shares_within_0.3_eV_of_the_valence_band_top_percent": {"Cl 3p": 86, "Hg 5d": 13, "the rest": 1}, "shares_within_0.3_eV_of_the_conduction_band_bottom_percent": {"Cl 3p": 30, "the rest": 70}, "shares_of_the_highest_filled_state_percent": {"Cl 3p": 87, "Hg 5d": 13}, "shares_of_the_lowest_empty_state_percent": {"Cl 3p": 25, "the rest": 75}}, "ground_state": {"method": "r²SCAN+rVV10", "program": "our DFT code", "energy_above_hull_meV_per_atom": 49, "magnetic_order": "none"}, "notes_on_the_results": {"notes": ["The highest energy at which Cs 5p holds most of the states is −6.39 eV, and the next band begins 0.95 eV above that.", "The rest of the states lies in shells that aren't named, such as most elements' outer s, or in no orbital, as between the atoms. At the conduction-band bottom it is so large that the named shells are a poor description. Most metals' empty p shells aren't projected on, so their neighbours' counts and shares take in part of that weight.", "The remaining notes are on the crystal's structure and ground state.", "The crystal's relaxation began in space group P1 with 10 atoms in the primitive cell, and ended within 0.03 Å of the higher symmetry of space group R-3."]}, "run_times": {"this_property": ["Our DFT code, r²SCAN+rVV10 single point with density of states (10 atoms, 75 k-points, 770-point k-mesh for the density of states): 95 s on 16 vCPUs (Intel Xeon)."]}}